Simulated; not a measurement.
{"formula": "La9Sn3C2", "space_group": "P-3m1", "property": "a calculation that gave no result", "of": {"calculation": "magnetocrystalline anisotropy", "settings": {"functional": "r2SCAN", "self-consistent": false}}, "method": {"name": "magnetocrystalline anisotropy, for the crystal as relaxed in r²SCAN", "program": "dft"}, "notes": ["The remaining notes are on the crystal's structure and ground state.", "r²SCAN can give a metal moments that are too large, or that the real one lacks, and can choose the wrong order."], "caution": "The crystal's structure or ground state is in some doubt; see the notes after the results.", "structure": {"cell": {"a": 7.296, "c": 8.92}, "sites": [["La", "3e", 0.5, 0, 0], ["La", "6i", 0.1696, 0.8304, 0.3316], ["Sn", "1a", 0, 0, 0], ["Sn", "2d", "1/3", "2/3", 0.6663], ["C", "2d", "1/3", "2/3", 0.1803]], "relaxed_in": "r²SCAN", "starting_structure": "a calculated one from the Alexandria database"}, "ground_state": {"method": "r²SCAN", "program": "dft", "energy_above_hull_meV_per_atom": 0, "magnetic_order": "ferromagnetic", "kind_of_order_is_decided_in_this_method": false}, "notes_on_the_results": {"notes": ["The anisotropy is not settled, since the spins' response to spin–orbit coupling could not be solved.", "The remaining notes are on the crystal's structure and ground state.", "The magnetic order is undecided, since a rougher run with opposed spins, which are slight within the atomic spheres, ended near or below parallel spins and wasn't followed up."]}, "run_times": {"this_calculation": ["r²SCAN single point with force-theorem magnetic anisotropy, stopped by an error (14 atoms, 5×5×5 k-mesh, spin-polarised): 72 s on 16 vCPUs (AMD EPYC)."]}}